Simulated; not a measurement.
{"formula": "Y8SiTe3S3", "space_group": "R-3m", "property": "orbital make-up of the electronic states", "method": {"name": "r²SCAN+rVV10, with Löwdin's projections of the states", "program": "our DFT code", "known_error": "In our tests on 61 crystals, our DFT code and VASP agreed within 0.05 eV on a centre and 1 point on a share nine times in ten, but another choice of orbitals often changes a share by 10 to 60% of itself, and typically moves a centre by 0.1 eV, or by 0.3 for an early metal's d and 0.7 for a metal's p."}, "notes": ["Our DFT code projects the states on free atoms' orbitals, made orthogonal by Löwdin's method, and our own script averages over energy, so counts and shares are approximate.", "A shell's centre is the mean energy of the middle 80% of its filled states, over all its element's atoms, and its marks are the means around their 10% and 90% points. Its count includes its share of the bonds, so a formally empty shell has one too.", "Energies are from the Fermi level, and states are counted down to −17 eV. A shell may have gaps between its marks, so its centre is a mean and needn't be a level. Weight in a distant band can pull a mark far out, and the centre too.", "Densities of states are of both spins, and are converged to about 5%, except beside narrow peaks and in dips. Those at the Fermi level are averaged over about 0.1 eV, so beside a steep edge they take in its tail.", "The rest of the states lies in shells that aren't named, such as most elements' outer s, or in no orbital, as between the atoms. Most metals' empty p shells aren't projected on, so their neighbours' counts and shares take in part of that weight.", "The d shell of Y is wide enough to take in part of the neighbours' states, so its weight in the filled states and at the Fermi level can be too high.", "These states are calculated without spin–orbit coupling, which would split Te 5p."], "structure": {"cell": {"a": 8.087, "c": 20.77}, "sites": [["Y", "6c", 0, 0, 0.2653], ["Y", "18h", 0.1639, 0.8361, 0.5945], ["Si", "3a", 0, 0, 0], ["Te", "9d", 0.5, 0, 0.5], ["S", "9e", 0.5, 0, 0]], "relaxed_in": "r²SCAN+rVV10", "starting_structure": "a calculated one from the Alexandria database"}, "values": {"filled_shells": {"Y 4d": {"electrons_per_atom": 2.2, "centre_eV": -2.98, "lower_mark_eV": null, "upper_mark_eV": -0.3}, "Si 3p": {"electrons_per_atom": 3.2, "centre_eV": -2.06, "lower_mark_eV": -3.3, "upper_mark_eV": -1.6}, "Te 5s": {"electrons_per_atom": 1.6, "centre_eV": -12.48, "lower_mark_eV": -12.8, "upper_mark_eV": -12.0}, "Te 5p": {"electrons_per_atom": 4.5, "centre_eV": -4.09, "lower_mark_eV": -5.4, "upper_mark_eV": -2.7}, "S 3p": {"electrons_per_atom": 4.6, "centre_eV": -5.46, "lower_mark_eV": -6.1, "upper_mark_eV": -4.4}}, "states_at_the_fermi_level_per_eV_per_atom": 0.4, "mean_states_per_eV_per_atom_in_ranges_from_the_fermi_level": {"−1.5 to 0 eV": 0.36, "−0.3 to 0 eV": 0.38, "0 to 0.3 eV": 0.36, "0 to 1.5 eV": 0.54}, "shares_at_the_fermi_level_percent": {"Y 4d": 84, "Te 5p": 4, "S 3p": 2, "Si 3p": 1, "the rest": 8}, "states_at_the_fermi_level_per_eV_per_atom_of_its_element": {"Y 4d": 0.63, "Si 3p": 0.078, "Te 5s": 0.005, "Te 5p": 0.082, "S 3p": 0.046}}, "ground_state": {"method": "r²SCAN+rVV10", "program": "our DFT code", "energy_above_hull_meV_per_atom": 51, "magnetic_order": "none"}, "notes_on_the_results": {"notes": ["Part of Y 4d lies far down, among the s bands, which pull its lower mark down to −8.9 eV, so that isn't given as a value.", "Within 1.5 eV of the Fermi level the density of states, per eV and atom and averaged over about 0.1 eV, is highest (0.83) at the upper end of that range. Within 1.5 eV of the Fermi level it is lowest (0.041) at −1.45 eV."]}, "run_times": {"this_property": ["Our DFT code, r²SCAN+rVV10 single point with density of states (15 atoms, 6×6×6 k-mesh, 10×10×10 k-mesh for the density of states): 42 s on 16 vCPUs (AMD EPYC)."]}}